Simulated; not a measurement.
{"formula": "Sr2FeAlO6", "space_group": "Fm-3m", "property": "Bader charges", "method": {"name": "r²SCAN+U (U = 2.5 eV on Fe), with Bader's analysis of the density", "program": "our DFT code", "known_error": "In our tests on over 100 crystals, our DFT code's and VASP's mean charges of an element differed by 0.01 e in the median, and by about 0.3 e at most, in perchlorates, where our DFT code's match a calculation with all the electrons."}, "notes": ["A Bader charge is not an oxidation state: in a salt it's usually smaller, and in an alloy it also counts how the atoms share the space.", "Our own script averages the atoms' charges, and gives any maximum of the density on a bond between two like atoms of a non-metal or metalloid to those atoms.", "Electrons between the atoms, as in an electride, count as an atom's unless the density has a maximum there.", "The remaining notes are on the crystal's structure and ground state.", "r²SCAN+U can choose the wrong magnetic order, or give one to a crystal that really has none."], "caution": "The crystal's structure or ground state is in some doubt; see the notes after the results.", "values": {"mean_charges_e": {"Sr": 1.62, "Fe": 2.01, "Al": 2.59, "O": -1.31}, "mean_basin_volumes_Å3": {"Sr": 14.4, "Fe": 6.2, "Al": 3.2, "O": 11.6}}, "structure": {"cell": {"a": 7.562}, "sites": [["Sr", "8c", 0.25, 0.25, 0.25], ["Fe", "4a", 0, 0, 0], ["Al", "4b", 0.5, 0.5, 0.5], ["O", "24e", 0.2474, 0, 0]], "relaxed_in": "r²SCAN+U (U = 2.5 eV on Fe)", "starting_structure": "a calculated one from the Alexandria database"}, "ground_state": {"method": "r²SCAN+U", "program": "our DFT code", "energy_above_hull_meV_per_atom": 59, "magnetic_order": "antiferromagnetic"}, "notes_on_the_results": {"notes": ["The remaining notes are on the crystal's structure and ground state.", "The crystal comes out as a metal with its U, which suits insulators: a U favours moments, and an order of charges or orbitals that would open a gap can be missed."]}, "run_times": {"this_property": ["Our DFT code, r²SCAN+U single point with Bader charges (20 atoms, 512 k-points, spin-polarised): 17 s on 16 vCPUs (AMD EPYC)."]}}